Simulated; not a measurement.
{"formula": "KCaF3", "space_group": "Pnma", "property": "point defect", "of": {"defect": "Ba on K's site"}, "method": {"name": "HSE06 supercell at one k-point, with the atoms held where r²SCAN left them after a search in PBEsol, and corrected for its size", "program": "VASP 6.6.1, with our DFT code for the band gap and the permittivities, and pydefect 0.10.1 for the correction"}, "notes": ["Charges from +1 to −1 were calculated, in a supercell of 80 atoms whose images lie 12.2 Å apart. There, at one mean-value k-point, away from Γ, VASP relaxed eleven defect structures with PBEsol, and then, with r²SCAN, the best at each charge that the defect held. A relaxation stops, often at its first step in the second functional, once it is predicted to gain under 4 meV more in the first or 8 meV in the second, and that gain is counted. One that runs out of steps may have up to 50 meV left. The size correction (after Kumagai and Oba) uses a static permittivity of 7.2 to 10.0 by axis.", "Only the nearest neighbours are listed, so longer bonds may be left out.", "The remaining notes are on the crystal's structure and ground state.", "The gap of a halide in r²SCAN is typically 25 to 35% too narrow, by our tests."], "caution": "Some of these results are doubtful; see the notes after them.", "values": {"host_band_gap_eV": 8.96, "stable_charges": [1, 0], "further_charges_may_be_stable": true, "transition_levels": [{"charges": "+1/0", "above_valence_band_eV": null, "below_conduction_band_eV": null}]}, "structure": {"cell": {"a": 6.227, "b": 8.697, "c": 6.113}, "sites": [["K", "4c", 0.0422, 0.25, 0.4891], ["Ca", "4a", 0, 0, 0], ["F", "4c", 0.4719, 0.25, 0.5831], ["F", "8d", 0.2096, 0.5443, 0.708]], "relaxed_in": "r²SCAN", "starting_structure": "a calculated one from the Materials Project"}, "ground_state": {"method": "r²SCAN", "program": "our DFT code", "energy_above_hull_meV_per_atom": 1, "magnetic_order": "none"}, "notes_on_the_results": {"notes": ["VASP then ran HSE06 on two of the defect's structures and on the perfect cell, with the atoms held. Those are the states that were stable in r²SCAN or might become so, and the hybrid hasn't tested any other charge. The valence-band top is the perfect cell's highest level, moved by r²SCAN's step from its k-point to the true top, and the gap of 9.0 eV is HSE06's by our DFT code.", "As the Fermi level rises through the gap, the defect's charge goes from +1 to 0. (+1/0) isn't settled: at a charge of 0, the study in r²SCAN, with self-interaction taken out, traps its electron, and the hybrid binds it less than that study does, and by under 0.6 eV if at all, on a structure from that study. It isn't known whether the defect can turn negative.", "Counting from the valence-band top, the study from r²SCAN's energies, in the same gap, has (+1/0) at 8.08 eV. That study's energy at a charge of 0 isn't plain r²SCAN's, whose self-interaction tends to spread a carrier. The trapped electron's energy is taken from its orbital, as calculated in the same structure without that carrier. Not all of that study's levels are settled.", "At a charge of +1, it has 8 F at 2.63 to 2.86 Å, where K had 8 F at 2.65 to 3.07 Å.", "With self-interaction taken out, the study in r²SCAN traps an electron 0.89 eV from the conduction-band bottom, at a charge of 0. Methods can differ by half an eV or more on such a carrier, even on one structure.", "At a charge of −1 the extra electrons spread widely from each of the search's usual starting structures that settled in PBEsol, whose conduction band lies too low. So four distorted starting structures were relaxed again at a k-point where that band lies 0.53 eV higher. The lowest structure that kept those electrons localised was relaxed in r²SCAN at the usual k-point, and kept them there too.", "These further numbers aren't settled. A state at a charge of 0 isn't counted, since a carrier is bound less than in r²SCAN with its self-interaction taken out. If it is counted, then by HSE06's own states, at +1 and 0, (+1/0) lies 0.05 eV inside the conduction band.", "No starting structure put a second electron into the first one's distortion, so a state with two may lie lower than any here, which would deepen its level or add one.", "HSE06 often makes so wide a gap too narrow, by a few tenths of an eV or, in the widest, by over 2 eV, so levels may lie further from one edge or both than is given, and one just inside the true gap may be missed.", "The remaining notes are on the crystal's structure and ground state.", "Learned potentials relaxed some other structures of this formula and put them higher, and DFT didn't calculate them, so one may still be lower."], "on_the_method": {"known_error": "Twenty donors' levels were 0.13 eV from measured ones on average, but the eight deeper than 0.1 eV were 0.3 off and the worst 1.2."}}, "run_times": {"this_property": ["Our DFT code, r²SCAN single point (20 atoms, 36 k-points): 8 s on 4 vCPUs (AMD EPYC).", "Our DFT code, HSE06 single point with band energies (20 atoms, 3×3×3 k-mesh, bands at 2 k-points): 80 s on 16 vCPUs (AMD EPYC).", "Our DFT code, r²SCAN single point with band energies (20 atoms, 64 k-points, bands at 4 k-points): 18 s on 4 vCPUs (AMD EPYC).", "Our DFT code, r²SCAN DFPT Γ-point phonons, permittivity and Born charges with their ground state (20 atoms, 36 k-points, further k-points of its own for the field's response): 34 s on 16 vCPUs (AMD EPYC).", "pydefect, finite-size charge corrections, 15 runs: 2 to 3 s each on 4 vCPUs, summing to 32 s.", "Its runs, timed or not, include those on the perfect crystal, and the semilocal search for the defect's structures."]}}